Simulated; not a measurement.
{"formula": "Mn10Ge3Si3", "space_group": "P-62m", "property": "orbital make-up of the electronic states", "method": {"name": "r²SCAN, with Löwdin's projections of the states", "program": "our DFT code", "known_error": "In our tests on 61 crystals, our DFT code and VASP agreed within 0.05 eV on a centre and 1 point on a share nine times in ten, but another choice of orbitals often changes a share by 10 to 60% of itself, and typically moves a centre by 0.1 eV, or by 0.3 for an early metal's d and 0.7 for a metal's p."}, "notes": ["Our DFT code projects the states on free atoms' orbitals, made orthogonal by Löwdin's method, and our own script averages over energy, so counts and shares are approximate.", "A shell's centre is the mean energy of the middle 80% of its filled states, over all its element's atoms, and its marks are the means around their 10% and 90% points. Its count includes its share of the bonds, so a formally empty shell has one too.", "Energies are from the Fermi level, and states are counted down to −12 eV, or −17 for Ge 4s, Ge 4p and Si 3p. A shell may have gaps between its marks, so its centre is a mean and needn't be a level. Weight in a distant band can pull a mark far out, and the centre too.", "Densities of states are of both spins, and are converged to about 5%, except beside narrow peaks and in dips. Those at the Fermi level are averaged over about 0.1 eV, so beside a steep edge they take in its tail.", "The rest of the states lies in shells that aren't named, such as most elements' outer s, or in no orbital, as between the atoms. Most metals' empty p shells aren't projected on, so their neighbours' counts and shares take in part of that weight.", "The remaining notes are on the crystal's structure and ground state.", "r²SCAN can give a metal moments that are too large, or that the real one lacks, and can choose the wrong order.", "r²SCAN's large moments on Mn made several metals' volumes over 5% too large in our tests."], "values": {"filled_shells": {"Mn 3d": {"electrons_per_atom": 5.8, "centre_eV": -2.52, "lower_mark_eV": -4.7, "upper_mark_eV": -0.8}, "Ge 4s": {"electrons_per_atom": 1.4, "centre_eV": -9.88, "lower_mark_eV": -11.8, "upper_mark_eV": -5.1}, "Ge 4p": {"electrons_per_atom": 3.2, "centre_eV": -4.27, "lower_mark_eV": -7.5, "upper_mark_eV": -1.6}, "Si 3p": {"electrons_per_atom": 3.2, "centre_eV": -4.17, "lower_mark_eV": -7.4, "upper_mark_eV": -1.6}}, "states_at_the_fermi_level_per_eV_per_atom": 0.37, "mean_states_per_eV_per_atom_in_ranges_from_the_fermi_level": {"−1.5 to 0 eV": 0.74, "−0.3 to 0 eV": 0.38, "0 to 0.3 eV": 0.39, "0 to 1.5 eV": 0.57}, "shares_at_the_fermi_level_percent": {"Mn 3d": 74, "Ge 4p": 8, "Si 3p": 7, "Ge 4s": 1, "the rest": 10}, "states_at_the_fermi_level_per_eV_per_atom_of_its_element": {"Mn 3d": 0.44, "Ge 4s": 0.017, "Ge 4p": 0.15, "Si 3p": 0.15}}, "structure": {"cell": {"a": 7.067, "c": 4.914}, "sites": [["Mn", "3f", 0.2417, 0, 0], ["Mn", "3g", 0.7566, 0, 0.5], ["Mn", "4h", "1/3", "2/3", 0.2547], ["Ge", "3f", 0.6009, 0, 0], ["Si", "3g", 0.3961, 0, 0.5]], "relaxed_in": "r²SCAN", "starting_structure": "a calculated one from the Materials Project"}, "ground_state": {"method": "r²SCAN", "program": "our DFT code", "energy_above_hull_meV_per_atom": 13, "magnetic_order": "ferromagnetic"}, "notes_on_the_results": {"notes": ["Within 1.5 eV of the Fermi level the density of states, per eV and atom and averaged over about 0.1 eV, is highest (1.20) at −1.15 eV. Within 1.5 eV of the Fermi level it is lowest (0.34) at +0.10 eV."]}, "run_times": {"this_property": ["Our DFT code, r²SCAN single point with density of states (16 atoms, 252 k-points, 1,694-point k-mesh for the density of states, spin-polarised): 96 s on 16 vCPUs (AMD EPYC)."]}}